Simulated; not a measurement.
{"formula": "V0.75Fe0.25", "space_group": "Im-3m", "property": "random alloy", "of": {"alloy": "V1-xFex", "x": 0.25}, "method": {"name": "r²SCAN on a special quasirandom cell of 60 atoms, at 0 K and without the entropy of mixing", "program": "The DFT code, and icet 4.0 for the arrangement", "known_error": "In our tests on six alloys of two metals, the mixing energy missed the measured or fitted one by 17 meV per atom on average, and by 48 in Cu–Au; but only one of those (Fe–V) had Cr, Fe or Co, and in other tests the formation energies of several compounds of these metals were 100 to 200 meV per atom off."}, "notes": ["The cell's spins were started in the ferromagnetic order that was found for Fe. No other start was tried, so a lower state may exist, and a real alloy's spins may be disordered. The mixing energy is taken from each end member's own lowest state, which for V has no moments.", "In our tests on metals, r²SCAN made strong magnets' moments 14% too large on average, and gave moments to many that have no magnetic order, which can also shift a mixing energy.", "The distances are means over each shared site's 8 nearest atoms.", "r²SCAN puts the magnetic metals Cr, Fe and Co too low in energy beside many of their compounds, so one that has been made can seem unstable, most of all where that element is among its competing phases. In our tests, the formation energies of CoSb, Co₂P, Zr₂Co, HfCo₂, FeGe, FeSi and Cr₃Si lay about 0.1 to 0.2 eV per atom above measured ones, but those of Pt's alloys with Cr or Fe (CrPt₃, FePt, FePt₃ and Fe₃Pt) lay about as far below."], "caution": "Some of these results are doubtful; see the notes after them.", "structure": {"cell": {"a": 2.937}, "sites": [[{"V": 0.75, "Fe": 0.25}, "2a", 0, 0, 0]], "relaxed_in": "r²SCAN", "starting_structure": "one between the relaxed V and Fe, both begun in the structure of V, which is a measured one from the Crystallography Open Database"}, "values": {"mixing_energy_meV_per_atom": -41.2, "interaction_parameter_eV_per_shared_site": -0.22, "formation_energy_eV_per_atom": -0.041, "net_spin_moment_μB_per_atom": 0.07, "mean_sizes_of_spin_moments_in_atomic_spheres_μB": {"Fe": 2.03, "V": 0.5}, "density_g_per_cm3": 6.84, "volume_Å3_per_atom": 12.67, "volume_above_vegards_law_percent": -1.6, "mean_nearest_neighbour_distances_Å": {"V–V": 2.56, "V–Fe": 2.53, "Fe–Fe": 2.54}}, "ground_state": {"method": "r²SCAN", "program": "dft", "energy_above_hull_meV_per_atom": 44}, "notes_on_the_results": {"notes": ["Among measured and predicted phases the hull is of V3Fe (P4/mmm), and lies 85 meV per atom below the end members in this structure, from which the mixing energy is taken.", "The mixing energy takes the end members on the cell's own k-points, and would be −40.8 meV per atom with them on their usual meshes. In our tests on small cells of metals, the k-points left errors of up to 4 meV per atom in the mixing energy.", "Of its spins, 34 of the 37 on V ended against the net moment, and none had turned over.", "The structure is the supercell's average, in V's symmetry, and the atoms lie up to 0.08 Å from its sites. A learned potential took the relaxation's first steps, and DFT finished it.", "The formation energy is relative to ferromagnetic bcc Fe and bcc V.", "The crystal lies 44 meV per atom above another structure of this formula, one built by analogy with a form of Mn₃Fe, in space group P4/mmm. That structure has a formation energy of −0.085 eV per atom and 12.7 Å³ per atom, and is listed with 4 atoms in its primitive cell. On its own mesh of k-points, that structure's gap is zero in r²SCAN (a full calculation may find another magnetic order, and a gap that differs by about 1 eV).", "Another structure of this formula, one from the Materials Project in space group Pm-3n, lies 30 meV per atom below the crystal."]}, "run_times": {"this_property": ["r²SCAN single point, 22 runs: from 1 s (1 atom, 9×9×9 k-mesh, spin-polarised) to 64 s (1 atom, 7,500 k-points, spin-polarised) on 4 vCPUs, summing to 2.9 min.", "r²SCAN single point (60 atoms, 5×5×5 k-mesh, spin-polarised): 52 min on 32 vCPUs (Intel Xeon).", "r²SCAN relaxation, 9 runs (1 atom): from 7 s (19×19×19 k-mesh, spin-polarised, 3 steps) to 57 s (26×26×26 k-mesh, spin-polarised, 4 steps) on 4 vCPUs, summing to 3.0 min.", "r²SCAN relaxation (2 atoms, 3,468 k-points, spin-polarised, 15 steps): 66 s on one H100 GPU.", "r²SCAN relaxation, 5 runs (spin-polarised): from 27 s (2 atoms, 8,664 k-points, 7 steps) to 1.8 h (60 atoms, 60 k-points, 6 steps) on 16 vCPUs, summing to 1.9 h.", "r²SCAN single point with band energies, 2 runs (1 atom): 2 s (15×15×15 k-mesh, bands at 467 k-points) and 13 s (16,384 k-points, bands at 514 k-points, spin-polarised) on 4 vCPUs.", "The learned potential PET-OMat, first guess at the structure, which DFT may not use (1 atom): 10 s on 4 vCPUs (AMD EPYC).", "The learned potential PET-OMat, relaxations of the shaken end members, with the choice of their supercell (60 atoms): 28 s on 4 vCPUs (AMD EPYC).", "icet and the learned potential PET-OMat, search for a special quasirandom structure, and its relaxation to start DFT from (60 atoms): 25 s on 4 vCPUs (AMD EPYC).", "Together these used 58 vCPU-hours and 66 s of an H100.", "Its runs, timed or not, include those on its pure end members."]}}